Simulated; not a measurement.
{"formula": "CsKGeTe3", "space_group": "P-1", "property": "Bader charges", "method": {"name": "r²SCAN+rVV10, with Bader's analysis of the density", "program": "our DFT code", "known_error": "In our tests on over 100 crystals, our DFT code's and VASP's mean charges of an element differed by 0.01 e in the median, and by about 0.3 e at most, in perchlorates, where our DFT code's match a calculation with all the electrons."}, "notes": ["Sites are numbered by element in the order of the structure's list, and are given only where an element's atoms differ by 0.05 e or more.", "A Bader charge is not an oxidation state: in a salt it's usually smaller, and in an alloy it also counts how the atoms share the space.", "Our own script averages the atoms' charges, and gives any maximum of the density on a bond between two like atoms of a non-metal or metalloid to those atoms.", "The values leave out spin–orbit coupling.", "The remaining notes are on the crystal's structure and ground state.", "Without spin–orbit coupling, a narrow gap in r²SCAN+rVV10 of a compound of Sb, Te, Hg or Tl can be too wide as well as too narrow."], "values": {"mean_charges_e": {"Cs": 0.78, "K": 0.81, "Ge": 0.47, "Te": -0.69}, "charges_of_unlike_sites_e": {"Te1": -0.75, "Te2": -0.53, "Te3": -0.78}, "mean_basin_volumes_Å3": {"Cs": 40.8, "K": 24.1, "Ge": 20.8, "Te": 53.3}}, "structure": {"cell": {"a": 7.536, "b": 7.945, "c": 9.579, "alpha": 76.05, "beta": 72.29, "gamma": 65.33}, "sites": [["Cs", "2i", 0.2202, 0.4355, 0.1683], ["K", "2i", 0.3666, 0.8035, 0.3951], ["Ge", "2i", 0.1313, 0.9442, 0.8104], ["Te", "2i", 0.1497, 0.1924, 0.5898], ["Te", "2i", 0.2446, 0.9854, 0.0373], ["Te", "2i", 0.2864, 0.6082, 0.758]], "relaxed_in": "r²SCAN+rVV10", "starting_structure": "a calculated one from the Open Quantum Materials Database"}, "ground_state": {"method": "r²SCAN+rVV10", "program": "our DFT code", "energy_above_hull_meV_per_atom": 32, "magnetic_order": "none"}, "run_times": {"this_property": ["Our DFT code, r²SCAN+rVV10 single point with Bader charges (12 atoms, 90 k-points): 24 s on 16 vCPUs (Intel Xeon)."]}}